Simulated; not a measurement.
{"material": "amorphous SiO₂/largely crystalline HfO₂ with an oxide layer of 75% Ac and 25% Y", "family": "dipole layers between amorphous silica and largely crystalline hafnia", "design": {"dopant": "Y", "codopant": "Ac", "share": 75}, "added_cations_1e14_per_cm2": {"Ac": 5.44, "Y": 1.81}, "method": "Learned potentials made this structure. NEP89 quenched the two films, and PET-MAD relaxed them, and then, with every mass set to 25 u, melted the middle of the stack at 5000 K, held it at 3200 K for 4.5 ps, cooled it to 1400 K in 9 ps and then to 100 K, and relaxed it. r²SCAN at 500 eV (PAW, Γ point, dipole correction) then relaxed it for up to 12 steps, towards 0.12 eV/Å. Atoms tagged 0 stayed where the potentials put them, and those tagged 2 moved as one body. The undoped stacks' and crystalline oxides' values were calculated beforehand in the DFT code, with the same PAW files. A threshold shift is the vacuum step of a blank, which is the same stack with a layer of HfO₂, less this stack's.", "check_against_measurements": "This method missed its check: for six elements, differences between mean shifts were 0.32 V off, where 0.25 was allowed and predicting no change gives 0.44. That supports a large change's direction, and not its size. The other quantities are unchecked. No measured shift was compared for Ac. Measured with Y alone, in other stacks: −0.14 V for 0.1 nm of its oxide, and −0.22 V for 0.7 nm (Zheng et al., IEEE Transactions on Electron Devices, 2022).", "limits": "There is no silicon channel, gate metal or fixed charge, and the layer was put at the interface by hand. The potentials have no explicit long-range electrostatics. PET-MAD's energies favour large dipoles more than r²SCAN's do, so it probably exaggerates differences between layers. The slab's free faces can set its gap. The melt's height is fixed by an assumed volume for each oxide, which the added thickness mostly repeats.", "note": "This is one small glass. Its step scatters from glass to glass by 0.6 to 1.2 V, depending on the layer, so only the mean of many is a prediction. A state's shares are as the DFT code divides it among the atoms, and another division would give other shares.", "zero_of_the_shifts": "The blank only adds HfO₂ to HfO₂, which should shift nothing, yet its vacuum step lies 0.26 ± 0.05 V from that of the stack with no layer, for an unknown cause. So the zero of these shifts is unsure by about that much, and those from the blank were mostly more negative than the measured ones.", "threshold_shift_of_all_cells_V": {"mean": -0.555, "standard_error": 0.07, "cells": 128, "mean_from_the_stack_with_no_layer": -0.291}, "r2SCAN": {"vacuum_step_hafnia_less_silica_eV": -0.45, "slab_gap_eV": 3.766, "highest_filled_state_shares": {"O": 0.93, "Si": 0.01, "Hf": 0.01, "Ac": 0.05, "Y": 0.0}, "lowest_empty_state_shares": {"O": 0.55, "Si": 0.43, "Hf": 0.0, "Ac": 0.01, "Y": 0.0}, "threshold_shift_V": -0.298, "largest_force_left_eV_per_angstrom": 0.187, "dopants": {"Ac": {"effective_coordination_number": 5.69, "oxygen_bond_angstrom": 2.545, "share_of_its_oxygens_on_Si": 0.4, "share_of_its_oxygens_on_Hf": 0.63}, "Y": {"effective_coordination_number": 6.69, "oxygen_bond_angstrom": 2.363, "share_of_its_oxygens_on_Si": 0.27, "share_of_its_oxygens_on_Hf": 0.73}}, "Si_O_Si_bridges": 41, "oxygens_on_one_Si": 13, "O_O_bonds": 0}, "structure_from_the_learned_potentials": {"cell_angstrom": [10.5, 10.5, 29.0], "elements": "O Si Si O Si Si O O O O O O O O Si Si O Si O O Si O Si O O O O O O O O O Si Si Si Si O Si O O O O O O O O O Si Si Si O O Si O Si Si Si O O Si O Si O O O O O O O O Si O O O O Hf O Hf Hf O O Hf O O Hf O O O O O O O O O Hf O O O O Hf Hf O Hf Hf Hf O O Hf O Hf O O Hf Hf Hf O Hf O Hf Hf O Hf O O O O O O O O O O O O Hf O O Hf O O Hf Hf O O O O O Ac O O O Y O O Y Ac O O Ac Ac O Ac O Ac", "tags": "00111101010010011110101010000111100000111001111110000100010111100000100121211221211121122222111212121221122221222221121211111112212111122221121211111111111111111111", "positions_angstrom": [[3.792, 8.636, 7.466], [7.759, 6.128, 5.733], [9.185, 0.966, 8.903], [5.187, 10.403, 11.816], [10.401, 8.787, 8.709], [3.894, 0.932, 11.632], [2.529, 9.743, 5.537], [4.15, 4.898, 9.646], [0.84, 8.974, 7.34], [9.661, 7.34, 8.798], [9.82, 1.981, 7.869], [0.315, 0.647, 5.849], [0.446, 9.133, 10.147], [5.934, 2.507, 5.443], [5.158, 8.145, 8.207], [6.126, 9.641, 10.693], [0.068, 3.442, 15.432], [3.112, 1.34, 8.86], [8.086, 3.371, 11.587], [5.305, 6.587, 7.825], [9.089, 2.163, 11.893], [7.894, 6.068, 7.344], [3.467, 3.668, 10.482], [7.062, 10.428, 5.397], [6.62, 3.041, 9.457], [6.581, 5.103, 5.285], [7.075, 1.338, 7.595], [5.059, 8.904, 5.16], [7.426, 7.683, 5.324], [5.229, 8.603, 9.764], [6.363, 8.672, 14.481], [6.64, 0.446, 9.825], [7.439, 4.191, 10.325], [0.003, 4.905, 5.872], [1.467, 10.311, 6.622], [2.9, 5.617, 5.666], [6.392, 8.9, 7.465], [5.436, 4.038, 5.75], [4.012, 5.432, 13.662], [3.193, 0.871, 13.038], [8.478, 0.962, 12.735], [0.161, 3.307, 5.719], [8.515, 2.015, 5.546], [6.556, 5.34, 10.933], [0.682, 1.12, 14.563], [9.412, 1.455, 10.39], [2.655, 2.832, 9.33], [0.651, 2.66, 14.1], [6.094, 1.637, 8.846], [7.073, 1.446, 5.976], [10.377, 5.223, 7.471], [4.625, 1.343, 8.174], [3.629, 8.592, 5.83], [8.692, 4.828, 9.474], [6.535, 8.962, 5.826], [9.963, 1.967, 6.249], [4.356, 5.309, 8.09], [4.397, 2.481, 11.196], [9.2, 5.596, 5.151], [2.594, 4.84, 13.196], [3.152, 0.451, 10.232], [7.884, 8.264, 14.954], [9.166, 9.953, 8.484], [1.372, 5.433, 5.198], [4.016, 4.548, 5.079], [2.956, 5.472, 7.292], [5.168, 4.098, 7.366], [2.117, 0.875, 7.695], [10.377, 2.796, 12.665], [3.246, 7.139, 5.258], [9.157, 5.873, 8.324], [7.253, 8.824, 11.448], [4.223, 7.447, 23.921], [1.12, 9.056, 13.381], [0.726, 10.261, 23.876], [5.901, 10.066, 19.69], [1.046, 6.471, 19.723], [0.725, 3.641, 22.386], [4.226, 8.893, 22.399], [0.656, 3.854, 20.272], [5.977, 5.056, 21.905], [2.445, 4.644, 19.609], [3.835, 3.869, 16.291], [2.36, 1.433, 16.683], [4.224, 3.64, 22.388], [7.609, 0.817, 19.508], [6.317, 5.972, 17.986], [5.977, 10.306, 21.914], [0.724, 5.006, 23.861], [7.723, 10.26, 23.876], [7.727, 5.007, 23.861], [2.475, 5.055, 21.905], [10.221, 1.022, 18.598], [0.252, 6.651, 15.938], [4.454, 2.161, 17.292], [7.722, 2.203, 23.917], [9.24, 3.866, 18.072], [7.722, 7.447, 23.92], [1.811, 5.192, 17.648], [5.974, 6.302, 23.491], [1.903, 3.539, 16.615], [4.223, 2.201, 23.919], [0.725, 8.894, 22.402], [0.477, 7.666, 17.648], [7.617, 7.555, 18.503], [2.476, 2.526, 22.104], [9.475, 7.78, 22.11], [7.725, 8.894, 22.4], [9.474, 10.306, 21.92], [7.924, 2.392, 18.312], [5.974, 7.78, 22.108], [2.474, 10.307, 21.917], [9.474, 6.301, 23.491], [9.473, 1.059, 23.5], [2.474, 6.302, 23.491], [9.401, 8.969, 18.105], [9.482, 5.077, 19.739], [0.725, 2.203, 23.916], [9.387, 10.134, 19.786], [5.974, 1.055, 23.498], [7.682, 6.2, 20.051], [2.684, 7.665, 19.863], [3.262, 8.075, 15.132], [2.283, 8.508, 18.182], [2.644, 2.931, 18.502], [0.875, 9.153, 16.131], [9.398, 6.403, 18.19], [9.474, 2.528, 22.106], [4.229, 10.259, 23.873], [0.723, 9.259, 20.282], [4.226, 5.006, 23.862], [6.111, 8.86, 18.19], [7.735, 3.699, 20.176], [4.801, 0.953, 15.781], [6.04, 4.867, 19.694], [9.476, 5.055, 21.904], [5.973, 2.527, 22.105], [7.723, 3.642, 22.387], [2.475, 7.781, 22.109], [4.296, 3.846, 20.291], [1.446, 7.596, 14.591], [2.475, 1.057, 23.499], [7.729, 8.908, 20.242], [0.725, 7.447, 23.92], [6.097, 3.235, 18.072], [4.142, 9.076, 20.32], [8.014, 1.564, 16.482], [8.774, 5.211, 15.942], [2.593, 4.347, 11.634], [4.61, 0.889, 18.866], [3.894, 6.196, 19.414], [10.001, 0.321, 16.388], [1.442, 5.939, 13.439], [6.576, 5.54, 14.85], [2.652, 10.474, 14.963], [9.666, 9.193, 12.187], [7.883, 7.522, 16.372], [8.563, 7.375, 13.761], [6.12, 6.598, 12.812], [4.706, 6.213, 16.163], [8.65, 9.712, 14.981], [6.682, 0.592, 14.441], [2.112, 3.459, 14.059], [2.216, 0.654, 19.433]]}, "structure_after_r2SCAN": {"cell_angstrom": [10.5, 10.5, 29.0], "elements": "O Si Si O Si Si O O O O O O O O Si Si O Si O O Si O Si O O O O O O O O O Si Si Si Si O Si O O O O O O O O O Si Si Si O O Si O Si Si Si O O Si O Si O O O O O O O O Si O O O O Hf O Hf Hf O O Hf O O Hf O O O O O O O O O Hf O O O O Hf Hf O Hf Hf Hf O O Hf O Hf O O Hf Hf Hf O Hf O Hf Hf O Hf O O O O O O O O O O O O Hf O O Hf O O Hf Hf O O O O O Ac O O O Y O O Y Ac O O Ac Ac O Ac O Ac", "tags": "00111101010010011110101010000111100000111001111110000100010111100000100121211221211121122222111212121221122221222221121211111112212111122221121211111111111111111111", "positions_angstrom": [[3.792, 8.636, 7.466], [7.759, 6.128, 5.733], [8.957, 0.97, 8.759], [5.153, 10.438, 11.76], [10.303, 8.853, 8.66], [3.837, 0.934, 11.589], [2.529, 9.743, 5.537], [4.069, 4.901, 9.63], [0.84, 8.974, 7.34], [9.649, 7.36, 8.751], [9.82, 1.981, 7.869], [0.315, 0.647, 5.849], [0.261, 9.342, 10.082], [5.934, 2.507, 5.443], [5.158, 8.145, 8.207], [6.098, 9.658, 10.664], [-0.243, 3.063, 15.172], [3.106, 1.329, 8.839], [7.835, 3.514, 11.532], [5.305, 6.587, 7.825], [8.763, 2.226, 11.741], [7.894, 6.068, 7.344], [3.36, 3.648, 10.399], [7.062, 10.428, 5.397], [6.57, 3.084, 9.365], [6.581, 5.103, 5.285], [7.075, 1.338, 7.595], [5.059, 8.904, 5.16], [7.426, 7.683, 5.324], [5.189, 8.614, 9.753], [6.149, 8.522, 14.288], [6.587, 0.446, 9.772], [7.357, 4.295, 10.186], [0.003, 4.905, 5.872], [1.467, 10.311, 6.622], [2.9, 5.617, 5.666], [6.392, 8.9, 7.465], [5.436, 4.038, 5.75], [3.78, 5.261, 13.45], [3.166, 0.838, 13.001], [8.116, 1.115, 12.664], [0.161, 3.307, 5.719], [8.515, 2.015, 5.546], [6.485, 5.534, 10.555], [0.382, 0.854, 13.954], [9.061, 1.471, 10.261], [2.631, 2.826, 9.207], [0.382, 2.457, 13.773], [6.058, 1.661, 8.846], [7.073, 1.446, 5.976], [10.377, 5.223, 7.471], [4.625, 1.343, 8.174], [3.629, 8.592, 5.83], [8.726, 4.787, 9.431], [6.535, 8.962, 5.826], [9.963, 1.967, 6.249], [4.356, 5.309, 8.09], [4.318, 2.492, 11.134], [9.2, 5.596, 5.151], [2.355, 4.671, 13.031], [3.108, 0.44, 10.198], [7.696, 8.199, 14.739], [9.05, 9.964, 8.279], [1.372, 5.433, 5.198], [4.016, 4.548, 5.079], [2.956, 5.472, 7.292], [5.168, 4.098, 7.366], [2.117, 0.875, 7.695], [10.155, 2.796, 12.357], [3.246, 7.139, 5.258], [9.157, 5.873, 8.324], [7.232, 8.849, 11.388], [3.957, 7.246, 23.632], [1.201, 8.888, 13.157], [0.459, 10.06, 23.587], [5.615, 9.868, 19.42], [0.801, 6.209, 19.508], [0.459, 3.441, 22.097], [3.959, 8.692, 22.11], [0.416, 3.616, 19.993], [5.711, 4.856, 21.616], [2.181, 4.385, 19.285], [3.602, 3.604, 16.048], [1.493, 1.121, 16.409], [3.958, 3.44, 22.099], [7.261, 0.648, 19.288], [6.103, 5.802, 17.73], [5.711, 10.106, 21.626], [0.458, 4.806, 23.572], [7.456, 10.06, 23.587], [7.461, 4.807, 23.572], [2.209, 4.854, 21.616], [9.763, 1.046, 18.423], [0.115, 6.492, 15.774], [4.36, 2.116, 17.255], [7.456, 2.002, 23.628], [9.001, 3.84, 17.823], [7.456, 7.247, 23.631], [1.424, 4.756, 17.411], [5.708, 6.102, 23.202], [1.654, 3.198, 16.307], [3.956, 2.0, 23.63], [0.459, 8.694, 22.112], [0.138, 7.722, 17.333], [7.336, 7.39, 18.227], [2.209, 2.326, 21.815], [9.209, 7.579, 21.821], [7.458, 8.693, 22.111], [9.207, 10.106, 21.631], [7.876, 2.222, 18.152], [5.708, 7.579, 21.819], [2.208, 10.107, 21.628], [9.208, 6.101, 23.202], [9.207, 0.859, 23.211], [2.208, 6.102, 23.202], [9.09, 9.016, 17.759], [9.324, 5.002, 19.464], [0.458, 2.002, 23.627], [9.036, 10.007, 19.512], [5.708, 0.855, 23.209], [7.457, 6.017, 19.792], [2.392, 7.435, 19.559], [3.03, 7.872, 15.049], [1.957, 8.423, 17.948], [2.52, 2.612, 18.176], [0.531, 9.03, 15.776], [9.188, 6.413, 17.998], [9.207, 2.327, 21.817], [3.962, 10.058, 23.584], [0.37, 9.055, 19.982], [3.959, 4.806, 23.573], [5.832, 8.69, 17.906], [7.53, 3.502, 19.945], [4.397, 0.798, 15.793], [5.875, 4.66, 19.418], [9.209, 4.854, 21.615], [5.706, 2.327, 21.816], [7.457, 3.441, 22.098], [2.209, 7.58, 21.82], [4.07, 3.684, 19.983], [1.28, 7.402, 14.38], [2.208, 0.857, 23.21], [7.465, 8.709, 19.965], [0.458, 7.246, 23.631], [5.979, 3.104, 17.889], [3.874, 8.818, 20.04], [7.761, 1.489, 16.299], [8.589, 5.1, 15.662], [2.327, 4.212, 11.465], [4.332, 0.7, 18.709], [3.542, 5.987, 18.965], [9.792, 0.377, 16.096], [1.18, 5.731, 13.272], [6.422, 5.35, 14.589], [2.361, 10.27, 14.774], [9.608, 9.438, 12.253], [7.705, 7.414, 16.141], [8.447, 7.314, 13.593], [5.999, 6.562, 12.611], [4.494, 5.988, 15.91], [8.401, 9.676, 14.755], [6.32, 0.518, 14.37], [1.844, 3.273, 13.869], [1.936, 0.409, 19.144]]}, "run_times": ["melt and quench of 2 cells with the learned potential PET-MAD, 64 runs (164 atoms): 2,298 to 8,428 s each on 4 vCPUs (AMD EPYC, Intel Xeon).", "r²SCAN relaxation, 128 runs (164 atoms): 363 to 3,059 s each on 16 vCPUs (AMD EPYC, Intel Xeon).", "HSE06 single point, 4 runs (164 atoms): 1,008 to 1,417 s each on 16 vCPUs (AMD EPYC, Intel Xeon)."]}